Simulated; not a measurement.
{"material": "amorphous Ga₅₂Ge₂₈Si₂₀ oxide", "nominal_atomic_percent": {"Ga": 18.98, "Ge": 10.22, "O": 63.5, "Si": 7.3}, "how_its_cells_were_made": "The learned potential PET-MAD-S 1.6 cooled 6 melts of about 100 atoms (starting temperature 3700 to 4300 K) at 81 to 94 K/ps, with its pressure corrected to DFT's, to 45% of their starting temperature, and then to 300 K in a few ps. VASP, in r²SCAN+rVV10 without spin, then relaxed each glass's atoms and volume at 0 K. Springs kept the hot anions from pairing. So fast a quench leaves more disorder than a real glass has, and the composition may really crystallise or unmix.", "cell": "Number 3 of 6. One cell's values scatter about the glass's.", "atoms_in_the_cell": {"Ga": 18, "Ge": 10, "O": 63, "Si": 8}, "structure": {"method": "A learned potential's quench, last relaxed in r²SCAN+rVV10 by our DFT code.", "cubic_cell_side_angstrom": 10.919, "positions_angstrom": {"Ga": [[8.46, 8.34, 9.04], [6.47, 7.76, 4.25], [5.9, 10.51, 9.64], [6.59, 1.51, 0.79], [10.83, 4.65, 9.98], [3.75, 7.89, 9.14], [0.36, 4.73, 2.28], [5.01, 9.11, 1.06], [7.19, 10.22, 6.75], [2.2, 7.42, 1.14], [1.68, 1.9, 2.53], [8.39, 3.29, 4.26], [5.8, 5.08, 4.21], [8.74, 6.35, 3.23], [9.0, 10.9, 10.62], [8.84, 4.65, 7.26], [6.12, 2.84, 6.58], [0.13, 4.93, 5.3]], "Ge": [[1.9, 0.46, 5.17], [5.77, 5.67, 7.79], [10.36, 8.4, 1.26], [4.45, 10.7, 6.34], [3.03, 4.92, 10.4], [3.78, 7.3, 5.89], [8.22, 2.45, 9.27], [1.87, 5.3, 7.62], [9.22, 7.7, 6.2], [8.43, 4.35, 1.03]], "O": [[7.42, 5.83, 7.25], [5.67, 9.03, 2.93], [6.77, 6.25, 3.2], [2.05, 5.8, 2.07], [10.33, 8.94, 5.74], [2.28, 6.54, 6.48], [10.5, 5.79, 3.64], [3.83, 9.0, 6.09], [1.74, 4.61, 4.3], [8.52, 4.42, 2.77], [6.88, 0.48, 3.4], [2.06, 9.87, 4.19], [5.63, 10.06, 7.78], [9.42, 3.96, 5.59], [8.14, 2.88, 0.16], [0.57, 7.49, 0.06], [3.22, 2.45, 1.75], [10.25, 8.35, 8.76], [6.51, 9.45, 5.16], [10.03, 5.07, 0.71], [5.08, 4.27, 7.0], [7.02, 5.25, 0.74], [9.07, 1.86, 3.54], [4.24, 4.59, 3.15], [4.57, 7.04, 7.66], [7.7, 9.86, 9.74], [0.86, 8.47, 2.34], [10.25, 9.81, 0.34], [9.01, 7.56, 1.85], [8.03, 6.92, 10.0], [8.65, 0.14, 6.15], [0.29, 2.99, 2.16], [2.2, 1.87, 4.27], [2.88, 0.48, 6.65], [5.87, 7.56, 0.66], [9.45, 4.03, 8.97], [5.89, 2.8, 1.88], [10.01, 6.21, 6.62], [7.63, 3.05, 7.68], [5.69, 5.82, 9.54], [8.24, 0.55, 1.34], [9.36, 10.27, 3.68], [3.26, 6.91, 4.14], [2.02, 8.35, 8.81], [0.7, 6.05, 8.89], [3.16, 8.93, 1.72], [3.16, 4.76, 8.66], [5.61, 10.84, 0.63], [4.51, 0.06, 4.51], [4.54, 9.23, 10.04], [5.84, 1.08, 6.43], [9.44, 1.21, 9.38], [1.49, 4.21, 10.77], [3.17, 6.71, 10.61], [0.85, 4.18, 6.87], [8.0, 8.5, 7.25], [5.41, 6.57, 5.35], [6.64, 1.46, 9.77], [8.3, 7.42, 4.72], [1.49, 0.18, 1.89], [0.2, 0.49, 5.53], [6.64, 3.58, 4.86], [4.34, 4.37, 0.45]], "Si": [[1.93, 9.76, 2.6], [6.64, 6.49, 10.7], [0.66, 7.69, 9.29], [8.46, 0.52, 2.98], [5.82, 10.33, 3.92], [2.8, 5.51, 3.54], [4.42, 3.45, 1.79], [9.87, 10.44, 5.29]]}}, "density": {"method": "The volume that VASP's r²SCAN+rVV10 gave after the learned potential's quench.", "known_error": "It was 4% from the measured density (root mean square) in 45 oxide glasses and dense films.", "g_per_cm3": 4.1}, "thermal_conductivity": {"method": "Calculated by the harmonic theory of Allen and Feldman, in r²SCAN+rVV10 without spin, by our plane-wave PAW DFT code. That relaxed the cell's atoms again at its volume, to 0.003 eV/Å, and found its force constants by perturbation theory, at 500 eV and Γ. They were interpolated to 4×4×4 wavevectors, with the long-ranged forces of the Born charges. A mode's diffusivity sums its couplings to the others by the heat flux, and we gave that sum's delta function a Gaussian's standard deviation of 1.2 meV, which is four spacings of the lower half of the modes. The modes have Bose–Einstein statistics, and the structure is frozen at every temperature. Anharmonicity, the long free paths of sound waves, any electrons' heat and a film's interfaces are left out.", "known_error": "It usually reads low, and it failed its check on films. For about 55 bulk oxide glasses at room temperature, it gave a median 0.8 of the measured value, and 0.65 to 1.1 for eight in ten. About a quarter of those were measured as diffusivities, which we multiplied by our own heat capacities. For 19 oxide and nitride films the median was 0.8 too, but that range was 0.5 to 1.6, and it predicted the changes between one laboratory's films no better than assuming none. In–Zn and In–Ga–Zn oxides read 0.45 to 0.75, and no oxide of Hf or Zr could be checked. Other temperatures are nearly unchecked, and the cold values can be much lower still, as Si₃N₄'s was at 100 K.", "at_300_k_w_per_m_k": 0.696, "along_x_y_and_z_at_300_k_w_per_m_k": [0.702, 0.654, 0.731], "by_temperature_w_per_m_k": {"100 K": 0.4, "150 K": 0.525, "200 K": 0.605, "250 K": 0.658, "300 K": 0.696, "400 K": 0.743, "500 K": 0.77, "600 K": 0.787}}, "dielectric_response": {"method": "Perturbation theory in r²SCAN+rVV10 by our DFT code, on a shifted 2×2×2 mesh, with the ions' part from the harmonic modes at Γ. One soft mode can dominate that part in a cell.", "known_error": "These weren't themselves checked against measurements. In 356 oxide cells both constants were a median 2% above those of a method in VASP, whose static constant erred by about 25% against measured oxides. That one was 1.6 to 1.8 times too high for five of nine films with much La or Zr, and only 0.4 to 0.6 of the four highest measured constants, those of Nb₂O₅, SrTa₂O₆, LaLuO₃ and a bismuth borate.", "electronic_dielectric_constant": 2.98, "static_dielectric_constant": 8.35, "mean_born_charges_e": {"Ga": 2.91, "Ge": 3.41, "O": -1.78, "Si": 3.2}}, "run_times": ["r²SCAN+rVV10 relaxation, perturbation theory with a field and Allen–Feldman sums in our DFT code (99 atoms): 586 s on 16 vCPUs (AMD EPYC)."]}